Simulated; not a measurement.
{"formula": "Y2Rh3In", "space_group": "P-3m1", "property": "orbital make-up of the electronic states", "method": {"name": "r²SCAN, with Löwdin's projections of the states", "program": "our DFT code", "known_error": "In our tests on 61 crystals, our DFT code and VASP agreed within 0.05 eV on a centre and 1 point on a share nine times in ten, but another choice of orbitals often changes a share by 10 to 60% of itself, and typically moves a centre by 0.1 eV, or by 0.3 for an early metal's d and 0.7 for a metal's p."}, "notes": ["Our DFT code projects the states on free atoms' orbitals, made orthogonal by Löwdin's method, and our own script averages over energy, so counts and shares are approximate.", "A shell's centre is the mean energy of the middle 80% of its filled states, over all its element's atoms, and its marks are the means around their 10% and 90% points. Its count includes its share of the bonds, so a formally empty shell has one too.", "Energies are from the Fermi level, and states are counted down to −12 eV, or −17 for Y 4d, In 5s and In 5p. A shell may have gaps between its marks, so its centre is a mean and needn't be a level. Weight in a distant band can pull a mark far out, and the centre too.", "Densities of states are of both spins, and are converged to about 5%, except beside narrow peaks and in dips. Those at the Fermi level are averaged over about 0.1 eV, so beside a steep edge they take in its tail.", "The rest of the states lies in shells that aren't named, such as most elements' outer s, or in no orbital, as between the atoms. Most metals' empty p shells aren't projected on, so their neighbours' counts and shares take in part of that weight.", "The d shell of Y is wide enough to take in part of the neighbours' states, so its weight in the filled states and at the Fermi level can be too high.", "These states are calculated without spin–orbit coupling, which would split In 5p."], "values": {"filled_shells": {"Y 4d": {"electrons_per_atom": 2.0, "centre_eV": -2.81, "lower_mark_eV": -4.8, "upper_mark_eV": -0.8}, "Rh 4d": {"electrons_per_atom": 8.4, "centre_eV": -2.55, "lower_mark_eV": -3.8, "upper_mark_eV": -1.5}, "In 5s": {"electrons_per_atom": 1.1, "centre_eV": -6.45, "lower_mark_eV": -7.5, "upper_mark_eV": -1.9}, "In 5p": {"electrons_per_atom": 2.1, "centre_eV": -3.27, "lower_mark_eV": -4.6, "upper_mark_eV": -0.8}}, "states_at_the_fermi_level_per_eV_per_atom": 0.33, "mean_states_per_eV_per_atom_in_ranges_from_the_fermi_level": {"−1.5 to 0 eV": 0.43, "−0.3 to 0 eV": 0.23, "0 to 0.3 eV": 0.73, "0 to 1.5 eV": 0.56}, "shares_at_the_fermi_level_percent": {"Rh 4d": 42, "Y 4d": 29, "In 5p": 15, "In 5s": 1, "the rest": 12}, "states_at_the_fermi_level_per_eV_per_atom_of_its_element": {"Y 4d": 0.29, "Rh 4d": 0.27, "In 5s": 0.017, "In 5p": 0.3}}, "structure": {"cell": {"a": 4.728, "c": 11.545}, "sites": [["Y", "1a", 0, 0, 0], ["Y", "1b", 0, 0, 0.5], ["Y", "2d", "1/3", "2/3", 0.1788], ["Rh", "2c", 0, 0, 0.2527], ["Rh", "2d", "1/3", "2/3", 0.4208], ["Rh", "2d", "1/3", "2/3", 0.9141], ["In", "2d", "1/3", "2/3", 0.6646]], "relaxed_in": "r²SCAN", "starting_structure": "a calculated one from the Alexandria database"}, "ground_state": {"method": "r²SCAN", "program": "our DFT code", "energy_above_hull_meV_per_atom": 14, "magnetic_order": "none"}, "notes_on_the_results": {"notes": ["Within 1.5 eV of the Fermi level the density of states, per eV and atom and averaged over about 0.1 eV, is highest (0.94) at the lower end of that range. Within 1.5 eV of the Fermi level it is lowest (0.22) at −0.15 eV."]}, "run_times": {"this_property": ["Our DFT code, r²SCAN single point with density of states (12 atoms, 243 k-points, 1,536-point k-mesh for the density of states): 21 s on 16 vCPUs (AMD EPYC)."]}}